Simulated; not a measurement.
{"series": "exchange with a surface group, as the crystal changes (reaction: AsH₃(g) + Cl* → AsH₂* + HCl(g); face: (110); cover of the other sites: none; other atom's group: H)", "what_changes": "the crystal", "about": "These values are gathered from the members' own records, and the series may have further members that aren't given here. A pair of members is compared in the methods that have both. The methods disagree on it if two put it in opposite orders, each by more than any stated margin, and it's otherwise too close to tell if one is within that margin. Signs are counted likewise. A percentage is null where the mean size is within the margin. Agreement between methods doesn't show that they're right.", "quantities": [{"quantity": "the barrier from the lowest earlier minimum on the surface to the saddle, in eV", "methods_and_checks": ["Plane-wave PAW DFT on slabs in the DFT code, with no zero-point terms. A learned potential proposed the structures, r²SCAN+rVV10 converged them, and any other method is a single point on those. This sort of step hasn't been checked against measurements. Where 17 of our saddles' energies from the gas were set against experiments, mostly for small molecules on silicon and metals, r²SCAN+rVV10 was off by 0.38 eV on average (70% of their mean size), and too low in 16. On the same structures the error was 0.30 eV (55%) in rev-vdW-DF2, 0.28 eV (51%) in RPBE. RPBE has no dispersion term, so can put a state that dispersion binds, as it does a large adsorbed molecule, far too high. The methods' agreement is therefore also counted without it."], "members": [{"member": "AlSb, at a surface Al atom", "note": "The path rises with no saddle."}, {"member": "GaAs, at a surface Ga atom", "note": "The path rises with no saddle."}, {"member": "GaSb, at a surface Ga atom", "r²SCAN+rVV10": 0.84, "HSE06-D3(BJ)": 0.84, "rev-vdW-DF2": 0.72, "RPBE": 0.71, "ωB97M-V": 0.85}, {"member": "InAs, at a surface In atom", "note": "The path rises with no saddle."}, {"member": "InP, at a surface In atom", "note": "Its own record lists a doubt. It counts from the gas bound at another site. In its lowest product the fragment is on a neighbouring In atom, and the group's own site is bare, so the reaction energy includes any difference between those sites. Its saddle is very loose, or another motion's.", "r²SCAN+rVV10": 1.24, "HSE06-D3(BJ)": 1.26, "rev-vdW-DF2": 1.09, "RPBE": 0.98, "ωB97M-V": 1.28}, {"member": "InSb, at a surface In atom", "note": "The path rises with no saddle."}], "agreement": {"margin": 0.03, "all methods but RPBE": {"on_each_member's_sign": {"agree": 2, "disagree": 0}, "on_each_pair's_order": {"agree": 1, "disagree": 0}}, "all methods": {"on_each_member's_sign": {"agree": 2, "disagree": 0}, "on_each_pair's_order": {"agree": 1, "disagree": 0}}, "HSE06-D3(BJ) against r²SCAN+rVV10": {"on_each_member's_sign": {"agree": 2, "disagree": 0}, "on_each_pair's_order": {"agree": 1, "disagree": 0}, "mean_difference": 0.01, "mean_absolute_difference_as_percent_of_the_mean_size": 1.0, "mean_absolute_difference_in_changes_between_members_as_percent_of_their_mean_size": 5.0}, "rev-vdW-DF2 against r²SCAN+rVV10": {"on_each_member's_sign": {"agree": 2, "disagree": 0}, "on_each_pair's_order": {"agree": 1, "disagree": 0}, "mean_difference": -0.135, "mean_absolute_difference_as_percent_of_the_mean_size": 13.0, "mean_absolute_difference_in_changes_between_members_as_percent_of_their_mean_size": 7.5}, "ωB97M-V against r²SCAN+rVV10": {"on_each_member's_sign": {"agree": 2, "disagree": 0}, "on_each_pair's_order": {"agree": 1, "disagree": 0}, "mean_difference": 0.025, "mean_absolute_difference_as_percent_of_the_mean_size": 2.4, "mean_absolute_difference_in_changes_between_members_as_percent_of_their_mean_size": 7.5}, "RPBE against r²SCAN+rVV10": {"on_each_member's_sign": {"agree": 2, "disagree": 0}, "on_each_pair's_order": {"agree": 1, "disagree": 0}, "mean_difference": -0.195, "mean_absolute_difference_as_percent_of_the_mean_size": 18.8, "mean_absolute_difference_in_changes_between_members_as_percent_of_their_mean_size": 32.5}}}, {"quantity": "the largest rise on the whole way from the reactants to the products, any desorption included, in eV", "methods_and_checks": ["Plane-wave PAW DFT on slabs in the DFT code, with no zero-point terms. A learned potential proposed the structures, r²SCAN+rVV10 converged them, and any other method is a single point on those. This sort of step hasn't been checked against measurements. Where 17 of our saddles' energies from the gas were set against experiments, mostly for small molecules on silicon and metals, r²SCAN+rVV10 was off by 0.38 eV on average (70% of their mean size), and too low in 16. On the same structures the error was 0.30 eV (55%) in rev-vdW-DF2, 0.28 eV (51%) in RPBE. RPBE has no dispersion term, so can put a state that dispersion binds, as it does a large adsorbed molecule, far too high. The methods' agreement is therefore also counted without it."], "members": [{"member": "AlSb, at a surface Al atom", "note": "No saddle was found. Its own record lists a doubt.", "r²SCAN+rVV10": 1.93, "HSE06-D3(BJ)": 1.99, "rev-vdW-DF2": 1.71, "RPBE": 1.29, "ωB97M-V": 1.95}, {"member": "GaAs, at a surface Ga atom", "note": "No saddle was found. Its own record lists a doubt.", "r²SCAN+rVV10": 1.45, "HSE06-D3(BJ)": 1.49, "rev-vdW-DF2": 1.2, "RPBE": 0.75, "ωB97M-V": 1.46}, {"member": "GaSb, at a surface Ga atom", "r²SCAN+rVV10": 1.35, "HSE06-D3(BJ)": 1.41, "rev-vdW-DF2": 1.12, "RPBE": 0.71, "ωB97M-V": 1.38}, {"member": "InAs, at a surface In atom", "note": "No saddle was found. Its own record lists a doubt. It counts from the gas bound at another site.", "r²SCAN+rVV10": 1.59, "HSE06-D3(BJ)": 1.63, "rev-vdW-DF2": 1.34, "RPBE": 0.95, "ωB97M-V": 1.66}, {"member": "InP, at a surface In atom", "note": "Its own record lists a doubt. It counts from the gas bound at another site. In its lowest product the fragment is on a neighbouring In atom, and the group's own site is bare, so the reaction energy includes any difference between those sites.", "r²SCAN+rVV10": 1.65, "HSE06-D3(BJ)": 1.69, "rev-vdW-DF2": 1.41, "RPBE": 1.01, "ωB97M-V": 1.71}, {"member": "InSb, at a surface In atom", "note": "No saddle was found.", "r²SCAN+rVV10": 1.24, "HSE06-D3(BJ)": 1.27, "rev-vdW-DF2": 1.04, "RPBE": 0.67, "ωB97M-V": 1.28}], "agreement": {"margin": 0.03, "all methods but RPBE": {"on_each_member's_sign": {"agree": 6, "disagree": 0}, "on_each_pair's_order": {"agree": 15, "disagree": 0}}, "all methods": {"on_each_member's_sign": {"agree": 6, "disagree": 0}, "on_each_pair's_order": {"agree": 15, "disagree": 0}}, "HSE06-D3(BJ) against r²SCAN+rVV10": {"on_each_member's_sign": {"agree": 6, "disagree": 0}, "on_each_pair's_order": {"agree": 15, "disagree": 0}, "mean_difference": 0.045, "mean_absolute_difference_as_percent_of_the_mean_size": 2.9, "mean_absolute_difference_in_changes_between_members_as_percent_of_their_mean_size": 4.7}, "rev-vdW-DF2 against r²SCAN+rVV10": {"on_each_member's_sign": {"agree": 6, "disagree": 0}, "on_each_pair's_order": {"agree": 15, "disagree": 0}, "mean_difference": -0.232, "mean_absolute_difference_as_percent_of_the_mean_size": 15.1, "mean_absolute_difference_in_changes_between_members_as_percent_of_their_mean_size": 7.8}, "ωB97M-V against r²SCAN+rVV10": {"on_each_member's_sign": {"agree": 6, "disagree": 0}, "on_each_pair's_order": {"agree": 15, "disagree": 0}, "mean_difference": 0.0383, "mean_absolute_difference_as_percent_of_the_mean_size": 2.5, "mean_absolute_difference_in_changes_between_members_as_percent_of_their_mean_size": 9.6}, "RPBE against r²SCAN+rVV10": {"on_each_member's_sign": {"agree": 6, "disagree": 0}, "on_each_pair's_order": {"agree": 15, "disagree": 0}, "mean_difference": -0.638, "mean_absolute_difference_as_percent_of_the_mean_size": 41.6, "mean_absolute_difference_in_changes_between_members_as_percent_of_their_mean_size": 14.5}}}, {"quantity": "the saddle's energy from the gas, in eV", "methods_and_checks": ["Plane-wave PAW DFT on slabs in the DFT code, with no zero-point terms. A learned potential proposed the structures, r²SCAN+rVV10 converged them, and any other method is a single point on those. This sort of step hasn't been checked against measurements. Where 17 of our saddles' energies from the gas were set against experiments, mostly for small molecules on silicon and metals, r²SCAN+rVV10 was off by 0.38 eV on average (70% of their mean size), and too low in 16. On the same structures the error was 0.30 eV (55%) in rev-vdW-DF2, 0.28 eV (51%) in RPBE. RPBE has no dispersion term, so can put a state that dispersion binds, as it does a large adsorbed molecule, far too high. The methods' agreement is therefore also counted without it."], "members": [{"member": "AlSb, at a surface Al atom", "note": "The path rises with no saddle."}, {"member": "GaAs, at a surface Ga atom", "note": "The path rises with no saddle."}, {"member": "GaSb, at a surface Ga atom", "r²SCAN+rVV10": 0.05, "HSE06-D3(BJ)": -0.17, "rev-vdW-DF2": 0.11, "RPBE": 0.59, "ωB97M-V": 0.01}, {"member": "InAs, at a surface In atom", "note": "The path rises with no saddle."}, {"member": "InP, at a surface In atom", "note": "Its own record lists a doubt. In its lowest product the fragment is on a neighbouring In atom, and the group's own site is bare, so the reaction energy includes any difference between those sites. Its saddle is very loose, or another motion's.", "r²SCAN+rVV10": 0.37, "HSE06-D3(BJ)": 0.22, "rev-vdW-DF2": 0.38, "RPBE": 0.76, "ωB97M-V": 0.39}, {"member": "InSb, at a surface In atom", "note": "The path rises with no saddle."}], "agreement": {"margin": 0.03, "all methods but RPBE": {"on_each_member's_sign": {"agree": 1, "disagree": 1}, "on_each_pair's_order": {"agree": 1, "disagree": 0}}, "all methods": {"on_each_member's_sign": {"agree": 1, "disagree": 1}, "on_each_pair's_order": {"agree": 1, "disagree": 0}}, "HSE06-D3(BJ) against r²SCAN+rVV10": {"on_each_member's_sign": {"agree": 1, "disagree": 1}, "on_each_pair's_order": {"agree": 1, "disagree": 0}, "mean_difference": -0.185, "mean_absolute_difference_as_percent_of_the_mean_size": 88.1, "mean_absolute_difference_in_changes_between_members_as_percent_of_their_mean_size": 21.9}, "rev-vdW-DF2 against r²SCAN+rVV10": {"on_each_member's_sign": {"agree": 2, "disagree": 0}, "on_each_pair's_order": {"agree": 1, "disagree": 0}, "mean_difference": 0.035, "mean_absolute_difference_as_percent_of_the_mean_size": 16.7, "mean_absolute_difference_in_changes_between_members_as_percent_of_their_mean_size": 15.6}, "ωB97M-V against r²SCAN+rVV10": {"on_each_member's_sign": {"agree": 1, "disagree": 0, "too_close_to_tell": 1}, "on_each_pair's_order": {"agree": 1, "disagree": 0}, "mean_difference": -0.01, "mean_absolute_difference_as_percent_of_the_mean_size": 14.3, "mean_absolute_difference_in_changes_between_members_as_percent_of_their_mean_size": 18.8}, "RPBE against r²SCAN+rVV10": {"on_each_member's_sign": {"agree": 2, "disagree": 0}, "on_each_pair's_order": {"agree": 1, "disagree": 0}, "mean_difference": 0.465, "mean_absolute_difference_as_percent_of_the_mean_size": 221.4, "mean_absolute_difference_in_changes_between_members_as_percent_of_their_mean_size": 46.9}}}, {"quantity": "the adsorption energy, in eV", "methods_and_checks": ["Plane-wave PAW DFT on slabs in the DFT code, with no zero-point terms. A learned potential proposed the structures, r²SCAN+rVV10 converged them, and any other method is a single point on those. This sort of step hasn't been checked against measurements. Where 17 of our saddles' energies from the gas were set against experiments, mostly for small molecules on silicon and metals, r²SCAN+rVV10 was off by 0.38 eV on average (70% of their mean size), and too low in 16. On the same structures the error was 0.30 eV (55%) in rev-vdW-DF2, 0.28 eV (51%) in RPBE. RPBE has no dispersion term, so can put a state that dispersion binds, as it does a large adsorbed molecule, far too high. The methods' agreement is therefore also counted without it."], "members": [{"member": "AlSb, at a surface Al atom", "note": "Its own record lists a doubt.", "r²SCAN+rVV10": -0.96, "HSE06-D3(BJ)": -1.18, "rev-vdW-DF2": -0.79, "RPBE": -0.34, "ωB97M-V": -0.99}, {"member": "GaAs, at a surface Ga atom", "note": "Its own record lists a doubt.", "r²SCAN+rVV10": -0.88, "HSE06-D3(BJ)": -1.07, "rev-vdW-DF2": -0.68, "RPBE": -0.17, "ωB97M-V": -0.9}, {"member": "GaSb, at a surface Ga atom", "r²SCAN+rVV10": -0.8, "HSE06-D3(BJ)": -1.01, "rev-vdW-DF2": -0.61, "RPBE": -0.13, "ωB97M-V": -0.84}, {"member": "InAs, at a surface In atom", "note": "Its own record lists a doubt.", "r²SCAN+rVV10": -0.78, "HSE06-D3(BJ)": -0.96, "rev-vdW-DF2": -0.61, "RPBE": -0.15, "ωB97M-V": -0.82}, {"member": "InP, at a surface In atom", "note": "Its own record lists a doubt. In its lowest product the fragment is on a neighbouring In atom, and the group's own site is bare, so the reaction energy includes any difference between those sites.", "r²SCAN+rVV10": -0.87, "HSE06-D3(BJ)": -1.04, "rev-vdW-DF2": -0.71, "RPBE": -0.23, "ωB97M-V": -0.89}, {"member": "InSb, at a surface In atom", "r²SCAN+rVV10": -0.71, "HSE06-D3(BJ)": -0.89, "rev-vdW-DF2": -0.55, "RPBE": -0.11, "ωB97M-V": -0.77}], "agreement": {"margin": 0.03, "all methods but RPBE": {"on_each_member's_sign": {"agree": 6, "disagree": 0}, "on_each_pair's_order": {"agree": 12, "disagree": 0, "too_close_to_tell": 3}}, "all methods": {"on_each_member's_sign": {"agree": 6, "disagree": 0}, "on_each_pair's_order": {"agree": 10, "disagree": 0, "too_close_to_tell": 5}}, "HSE06-D3(BJ) against r²SCAN+rVV10": {"on_each_member's_sign": {"agree": 6, "disagree": 0}, "on_each_pair's_order": {"agree": 12, "disagree": 0, "too_close_to_tell": 3}, "mean_difference": -0.192, "mean_absolute_difference_as_percent_of_the_mean_size": 23.0, "mean_absolute_difference_in_changes_between_members_as_percent_of_their_mean_size": 21.6}, "rev-vdW-DF2 against r²SCAN+rVV10": {"on_each_member's_sign": {"agree": 6, "disagree": 0}, "on_each_pair's_order": {"agree": 13, "disagree": 0, "too_close_to_tell": 2}, "mean_difference": 0.175, "mean_absolute_difference_as_percent_of_the_mean_size": 21.0, "mean_absolute_difference_in_changes_between_members_as_percent_of_their_mean_size": 17.9}, "ωB97M-V against r²SCAN+rVV10": {"on_each_member's_sign": {"agree": 6, "disagree": 0}, "on_each_pair's_order": {"agree": 13, "disagree": 0, "too_close_to_tell": 2}, "mean_difference": -0.035, "mean_absolute_difference_as_percent_of_the_mean_size": 4.2, "mean_absolute_difference_in_changes_between_members_as_percent_of_their_mean_size": 16.7}, "RPBE against r²SCAN+rVV10": {"on_each_member's_sign": {"agree": 6, "disagree": 0}, "on_each_pair's_order": {"agree": 11, "disagree": 0, "too_close_to_tell": 4}, "mean_difference": 0.645, "mean_absolute_difference_as_percent_of_the_mean_size": 77.4, "mean_absolute_difference_in_changes_between_members_as_percent_of_their_mean_size": 43.8}}}, {"quantity": "the reaction energy, in eV", "methods_and_checks": ["Plane-wave PAW DFT on slabs in the DFT code, with no zero-point terms. A learned potential proposed the structures, r²SCAN+rVV10 converged them, and any other method is a single point on those. This sort of step hasn't been checked against measurements. Where 17 of our saddles' energies from the gas were set against experiments, mostly for small molecules on silicon and metals, r²SCAN+rVV10 was off by 0.38 eV on average (70% of their mean size), and too low in 16. On the same structures the error was 0.30 eV (55%) in rev-vdW-DF2, 0.28 eV (51%) in RPBE. RPBE has no dispersion term, so can put a state that dispersion binds, as it does a large adsorbed molecule, far too high. The methods' agreement is therefore also counted without it."], "members": [{"member": "AlSb, at a surface Al atom", "note": "Its own record lists a doubt.", "r²SCAN+rVV10": 0.97, "HSE06-D3(BJ)": 0.81, "rev-vdW-DF2": 0.92, "RPBE": 0.95, "ωB97M-V": 0.96}, {"member": "GaAs, at a surface Ga atom", "note": "Its own record lists a doubt.", "r²SCAN+rVV10": 0.57, "HSE06-D3(BJ)": 0.42, "rev-vdW-DF2": 0.52, "RPBE": 0.58, "ωB97M-V": 0.57}, {"member": "GaSb, at a surface Ga atom", "r²SCAN+rVV10": 0.55, "HSE06-D3(BJ)": 0.41, "rev-vdW-DF2": 0.51, "RPBE": 0.57, "ωB97M-V": 0.54}, {"member": "InAs, at a surface In atom", "note": "Its own record lists a doubt.", "r²SCAN+rVV10": 0.52, "HSE06-D3(BJ)": 0.38, "rev-vdW-DF2": 0.45, "RPBE": 0.51, "ωB97M-V": 0.51}, {"member": "InP, at a surface In atom", "note": "Its own record lists a doubt. In its lowest product the fragment is on a neighbouring In atom, and the group's own site is bare, so the reaction energy includes any difference between those sites.", "r²SCAN+rVV10": 0.49, "HSE06-D3(BJ)": 0.35, "rev-vdW-DF2": 0.42, "RPBE": 0.48, "ωB97M-V": 0.48}, {"member": "InSb, at a surface In atom", "r²SCAN+rVV10": 0.54, "HSE06-D3(BJ)": 0.38, "rev-vdW-DF2": 0.5, "RPBE": 0.56, "ωB97M-V": 0.52}], "agreement": {"margin": 0.03, "all methods but RPBE": {"on_each_member's_sign": {"agree": 6, "disagree": 0}, "on_each_pair's_order": {"agree": 8, "disagree": 0, "too_close_to_tell": 7}}, "all methods": {"on_each_member's_sign": {"agree": 6, "disagree": 0}, "on_each_pair's_order": {"agree": 8, "disagree": 0, "too_close_to_tell": 7}}, "HSE06-D3(BJ) against r²SCAN+rVV10": {"on_each_member's_sign": {"agree": 6, "disagree": 0}, "on_each_pair's_order": {"agree": 8, "disagree": 0, "too_close_to_tell": 7}, "mean_difference": -0.148, "mean_absolute_difference_as_percent_of_the_mean_size": 24.5, "mean_absolute_difference_in_changes_between_members_as_percent_of_their_mean_size": 6.6}, "rev-vdW-DF2 against r²SCAN+rVV10": {"on_each_member's_sign": {"agree": 6, "disagree": 0}, "on_each_pair's_order": {"agree": 9, "disagree": 0, "too_close_to_tell": 6}, "mean_difference": -0.0533, "mean_absolute_difference_as_percent_of_the_mean_size": 8.8, "mean_absolute_difference_in_changes_between_members_as_percent_of_their_mean_size": 9.4}, "ωB97M-V against r²SCAN+rVV10": {"on_each_member's_sign": {"agree": 6, "disagree": 0}, "on_each_pair's_order": {"agree": 9, "disagree": 0, "too_close_to_tell": 6}, "mean_difference": -0.01, "mean_absolute_difference_as_percent_of_the_mean_size": 1.6, "mean_absolute_difference_in_changes_between_members_as_percent_of_their_mean_size": 3.9}, "RPBE against r²SCAN+rVV10": {"on_each_member's_sign": {"agree": 6, "disagree": 0}, "on_each_pair's_order": {"agree": 9, "disagree": 0, "too_close_to_tell": 6}, "mean_difference": 0.00167, "mean_absolute_difference_as_percent_of_the_mean_size": 2.5, "mean_absolute_difference_in_changes_between_members_as_percent_of_their_mean_size": 12.1}}}]}